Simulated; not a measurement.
{"formula": "CsSbO3", "space_group": "R-3", "property": "spin–orbit splittings at the band edges", "method": {"name": "r²SCAN with spin–orbit coupling", "program": "dft", "known_error": "In our tests on 11 semiconductors with no atom heavier than tellurium, r²SCAN's split-off energies were typically 5% under the measured ones (in Carrier and Wei, arXiv:cond-mat/0403409), while its gaps are usually too narrow, and its spin splittings have had only one test against measurement (Sakano et al., arXiv:1205.3005)."}, "notes": ["The bands, and so the gap, were made self-consistent with spin–orbit coupling, with no atom moved.", "The crystal has an inversion, which with time reversal keeps every level twofold, so no band's spins are split.", "Coordinates of k are in the reciprocal axes of the conventional cell.", "The remaining notes are on the crystal's structure and ground state.", "The gap in r²SCAN+rVV10 is typically 20 to 30% too narrow, by our tests."], "caution": "The crystal's structure or ground state is in some doubt; see the notes after the results.", "values": {"r²SCAN_gap_without_the_coupling_eV": 3.39, "r²SCAN_gap_with_the_coupling_eV": 3.39, "valence_top_at": "near k = (0.33, 0.17, 0.67)", "conduction_bottom_at": "Γ", "valence_spin_splitting_meV": 0, "valence_spin_splitting_coefficient_α_eV_Å": 0, "conduction_spin_splitting_meV": 0, "conduction_spin_splitting_coefficient_α_eV_Å": 0}, "structure": {"cell": {"a": 5.462, "c": 21.493}, "sites": [["Cs", "6c", 0, 0, 0.13], ["Sb", "6c", 0, 0, 0.3339], ["O", "18f", -0.0015, 0.4093, 0.0535]], "relaxed_in": "r²SCAN+rVV10", "starting_structure": "a calculated one, made by putting other elements into a structure from the Materials Project or the Crystallography Open Database and relaxing it with the learned potential PET-OMat"}, "ground_state": {"method": "r²SCAN+rVV10", "program": "dft", "energy_above_hull_meV_per_atom": 0, "magnetic_order": "none"}, "notes_on_the_results": {"notes": ["Without the coupling, neither edge is a threefold level that lies clear of the other bands, so no split-off energy is given.", "The remaining notes are on the crystal's structure and ground state.", "The crystal's relaxation moved far from the starting structure.", "The crystal's strongest bonds, judged by their lengths, formed layers before its relaxation, and now form a three-dimensional network."]}, "run_times": {"this_property": ["r²SCAN single point, 2 runs (10 atoms): 6 s (81 k-points) and 11 s (196 k-points) on 4 vCPUs (Intel Xeon).", "r²SCAN single point with band energies, 3 runs (10 atoms, 81 k-points): from 6 s (bands at 69 k-points) to 9 s (bands at 18 k-points) on 4 vCPUs, summing to 23 s.", "r²SCAN+SOC single point with band energies (10 atoms, 81 k-points, with a search for the band edges over many further k-points): 7 s on 16 vCPUs (AMD EPYC).", "Together these used 4.5 vCPU-minutes."]}}